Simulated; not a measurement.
{"formula": "LaHgO2Cl", "space_group": "P2_1/m", "property": "electric field gradients and quadrupole couplings", "method": {"name": "r²SCAN", "program": "dft", "known_error": "These runs use's own PAW data, which differ from the ground state's."}, "notes": ["The gradients are for atoms at rest. Vzz is the tensor's principal value of largest size. A coupling is the size of eQVzz/h, for the isotope's tabulated quadrupole moment Q (Stone, IAEA, INDC(NDS)-0833, 2021). A site's number counts its element's sites in the structure's order.", "Spin–orbit coupling is left out, which can move the gradients at and beside Hg. In our tests it moved some heavy elements' by next to nothing, and Bi's in Bi₂Se₃ by over half.", "We haven't compared a gradient at Hg with measurement, so the known error doesn't cover it.", "The remaining notes are on the crystal's structure and ground state.", "The gap in r²SCAN is typically 20 to 30% too narrow, by our tests."], "values": {"sites": {"La": {"Vzz_1e21_V_per_m2": -18.1, "asymmetry": 0.1, "isotope": "139La", "quadrupole_coupling_size_MHz": 90.0, "highest_NQR_line_MHz": 19.3}, "Hg": {"Vzz_1e21_V_per_m2": -65.2, "asymmetry": 0.14, "Vzz_axis": "towards a neighbouring O", "isotope": "201Hg", "quadrupole_coupling_size_MHz": 610, "highest_NQR_line_MHz": 306}, "O1": {"Vzz_1e21_V_per_m2": 10.7, "asymmetry": 0.04, "isotope": "17O", "quadrupole_coupling_size_MHz": 6.65, "highest_NQR_line_MHz": 1.99}, "O2": {"Vzz_1e21_V_per_m2": 12.6, "asymmetry": 0.2, "isotope": "17O", "quadrupole_coupling_size_MHz": 7.78, "highest_NQR_line_MHz": 2.32}, "Cl": {"Vzz_1e21_V_per_m2": 3.29, "asymmetry": 0.65, "isotope": "35Cl", "quadrupole_coupling_size_MHz": 6.5, "highest_NQR_line_MHz": 3.47}}}, "structure": {"cell": {"a": 6.777, "b": 3.799, "c": 7.68, "beta": 98.35}, "sites": [["La", "2e", 0.1276, 0.25, 0.2179], ["Hg", "2e", 0.3748, 0.25, 0.8413], ["O", "2e", 0.0874, 0.25, 0.8841], ["O", "2e", 0.6677, 0.25, 0.8347], ["Cl", "2e", 0.7818, 0.25, 0.4572]], "relaxed_in": "r²SCAN", "starting_structure": "a calculated one from the Alexandria database"}, "ground_state": {"method": "r²SCAN", "program": "dft", "energy_above_hull_meV_per_atom": 23, "magnetic_order": "none"}, "run_times": {"this_property": ["r²SCAN single point with electric field gradients (10 atoms, 200 k-points): 46 s on 4 vCPUs (Intel Xeon)."]}}